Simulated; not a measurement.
{"material": "amorphous La₆₆Si₂₂Hf₁₂ oxide", "family": "amorphous high-κ oxides", "design": {"base": "La", "second": "Si", "second_percent": 22, "third": "Hf", "third_percent": 12, "fourth": null, "fourth_percent": 0, "nitrogen": 0}, "nominal_atomic_percent": {"Hf": 4.49, "La": 24.72, "O": 62.55, "Si": 8.24}, "method": "One cell of this glass, which learned potentials quenched from the melt and DFT then relaxed. One cell's values scatter about the glass's. Springs kept the hot anions from pairing. So fast a quench leaves more disorder than a real glass has, and the composition may really crystallise or unmix. VASP then calculated the cells in r²SCAN+rVV10 at one k-point, without spin. A cell counts as relaxed if no force is over 0.15 eV/Å. A learned potential proposes how the ions follow a strain or a field, and directions in which it slides are pinned. That can leave one cell's modulus a fifth too high. The moduli are Voigt's averages, an upper bound. Neighbours are counted within 1.32 times the cation's usual distance to its three nearest anions, and their means are over the cations. The mean bond length averages each kind of bond's median. The formation energy is from the elements' crystals and molecules, whose runs had their own cutoff and k-meshes, with no correction. The electrons' responses are plain r²SCAN's. The spectrum is of independent electrons on a finer mesh, with the empty bands raised by HSE06's shift. Tauc's line is fitted where α is 30,000 to 200,000 per cm, and no gap is given where it ends well below the cells' lowest transitions. The index is at 633 nm, from ε∞ in a finite field, with that spectrum's dispersion.", "check_against_measurements": {"summary": "Against measurements on dense films and bulk glasses of oxides and oxynitrides, this method's mean error, and its root-mean-square error in a change, were: density 1% low and 5% (45 cases); Young's modulus 18% low and 21% (29 cases); index 1% high and 3% (34 cases); dielectric constant κ 3% low and 37% (76 cases); Tauc gap 13% low and 23% (31 cases, and 1 with no value). Over amorphous materials of all sorts, they were 1% high and 2% for 50 bond lengths, and 1% high and 13% for 53 coordination numbers. No formation energy or thermal conductivity was compared.", "properties": {"density": {"bar": "met", "least_change_taken_as_resolved": "12%"}, "Young's modulus": {"bar": "missed, with an error in a change of 21% (23% among films), against a bar of 11% and 64% for predicting no change", "least_change_taken_as_resolved": "26%"}, "refractive index": {"bar": "missed, with an error in a change of 4.1% among films, against a bar of 3.5% and 19% for predicting no change", "least_change_taken_as_resolved": "7%"}, "dielectric constant κ": {"bar": "missed, with an error in a change of 37% (45% among films), against a bar of 15% and 90% for predicting no change", "least_change_taken_as_resolved": "57%"}, "Tauc gap": {"bar": "missed, with an error in a change of 23%, against a bar of 9% and 39% for predicting no change", "least_change_taken_as_resolved": "26%"}, "mean bond length": {"bar": "missed, with an error in a change of 2.7% among films, against a bar of 2% and 22% for predicting no change", "least_change_taken_as_resolved": "4%"}, "mean coordination number": {"bar": "missed, with an error in a change of 13% (15% among films), against a bar of 10% and 69% for predicting no change", "least_change_taken_as_resolved": "17%"}}}, "known_limit": "In the comparison with measurements, five of nine films with much La or Zr had a calculated κ of 1.6 to 1.8 times the measured one, though two of LaLuO₃ had a third too little. So a rise in κ that comes from adding either may not be real.", "atoms_in_the_cell": {"Hf": 5, "La": 24, "O": 62, "Si": 8}, "density_g_per_cm3": 6.045, "youngs_modulus_gpa": 89.487, "mean_coordination": 6.162, "mean_bond_length_angstrom": 2.315, "formation_energy_ev_per_atom": -3.62, "static_dielectric_constant": 19.535, "refractive_index": 1.965, "tauc_gap_ev": 5.49, "bulk_modulus_gpa": 89.688, "shear_modulus_gpa": 33.548, "electronic_dielectric_constant": 3.759, "hse06_gap_between_levels_at_gamma_ev": 5.055, "failures": [], "structure_from_the_learned_potential": {"cubic_cell_side_angstrom": 11.471, "positions_angstrom": {"Hf": [[5.707, 2.525, 3.945], [7.177, 11.234, 6.374], [4.019, 0.103, 6.351], [1.908, 9.213, 4.856], [0.994, 0.1, 7.36]], "La": [[9.796, 6.743, 1.357], [7.299, 10.448, 0.417], [7.599, 5.491, 4.201], [0.2, 0.163, 3.445], [3.041, 2.471, 9.078], [2.0, 7.92, 1.039], [3.538, 2.191, 1.065], [1.472, 7.908, 8.681], [9.315, 4.347, 9.981], [9.54, 2.519, 5.666], [3.708, 5.708, 3.421], [5.373, 8.039, 6.068], [9.334, 0.679, 8.936], [7.528, 7.958, 8.982], [0.864, 11.25, 11.23], [0.073, 3.414, 1.792], [4.306, 10.578, 9.902], [2.222, 2.834, 5.155], [8.066, 2.902, 1.325], [10.078, 9.333, 6.374], [0.118, 5.961, 4.493], [4.558, 10.611, 2.879], [5.497, 5.467, 0.417], [5.972, 3.304, 7.195]], "O": [[10.246, 3.061, 7.967], [6.434, 9.193, 2.377], [5.284, 1.535, 9.236], [1.139, 9.551, 6.912], [6.387, 9.545, 10.104], [2.811, 0.859, 10.716], [1.82, 3.667, 11.218], [3.883, 9.783, 5.194], [9.536, 1.272, 2.596], [10.624, 8.826, 9.106], [8.49, 7.676, 3.307], [4.074, 1.491, 3.221], [5.675, 6.769, 4.325], [5.692, 0.799, 5.301], [11.238, 8.777, 0.274], [8.317, 10.232, 7.737], [3.931, 4.318, 1.601], [4.196, 4.552, 8.721], [4.969, 11.119, 0.704], [6.959, 0.963, 2.74], [2.045, 0.277, 5.459], [2.195, 7.292, 4.821], [5.614, 6.594, 9.774], [2.959, 11.442, 8.074], [10.596, 0.27, 6.69], [4.046, 7.066, 1.514], [10.013, 2.738, 0.07], [0.023, 2.209, 4.318], [2.25, 9.829, 2.905], [0.735, 4.495, 8.999], [1.908, 6.36, 10.481], [8.025, 5.167, 0.344], [8.786, 8.232, 11.005], [1.163, 1.268, 1.64], [2.265, 9.353, 10.401], [9.325, 5.138, 5.877], [0.56, 4.36, 6.323], [7.177, 9.525, 4.929], [7.779, 1.44, 7.26], [7.269, 3.235, 5.173], [7.213, 3.326, 9.315], [4.508, 3.823, 4.825], [5.89, 5.913, 7.265], [1.243, 2.274, 7.503], [3.743, 7.235, 7.964], [5.489, 10.441, 7.258], [0.404, 6.784, 2.314], [11.177, 5.263, 11.35], [9.701, 4.735, 2.838], [9.69, 10.677, 10.832], [8.662, 10.284, 2.839], [3.926, 2.108, 6.831], [8.56, 0.395, 4.877], [0.227, 0.385, 9.191], [10.89, 7.086, 6.684], [7.516, 1.152, 10.761], [11.418, 9.498, 4.466], [1.628, 4.443, 3.596], [9.158, 6.085, 8.487], [8.301, 7.516, 6.549], [5.74, 2.944, 0.005], [6.476, 3.967, 2.711]], "Si": [[0.284, 3.597, 7.699], [6.405, 2.205, 10.187], [9.425, 6.378, 6.925], [7.649, 9.052, 3.429], [10.121, 9.112, 10.618], [4.774, 6.055, 8.474], [1.112, 4.964, 10.58], [8.381, 0.381, 3.279]]}}, "structure_relaxed_by_dft": {"cubic_cell_side_angstrom": 11.435, "positions_angstrom": {"Hf": [[5.689, 2.516, 3.929], [7.159, 11.209, 6.362], [4.012, 0.096, 6.335], [1.904, 9.166, 4.845], [0.987, 0.102, 7.331]], "La": [[9.767, 6.716, 1.344], [7.272, 10.425, 0.428], [7.587, 5.46, 4.169], [0.191, 0.124, 3.443], [3.014, 2.465, 9.047], [2.008, 7.898, 1.022], [3.521, 2.167, 1.072], [1.444, 7.852, 8.639], [9.303, 4.344, 9.938], [9.527, 2.525, 5.634], [3.7, 5.689, 3.414], [5.381, 8.009, 6.051], [9.295, 0.707, 8.924], [7.498, 7.943, 8.962], [0.851, 11.21, 11.194], [0.064, 3.378, 1.811], [4.286, 10.535, 9.862], [2.231, 2.801, 5.109], [8.025, 2.896, 1.295], [10.036, 9.308, 6.356], [0.118, 5.946, 4.474], [4.541, 10.564, 2.874], [5.466, 5.447, 0.4], [5.952, 3.304, 7.166]], "O": [[10.215, 3.059, 7.945], [6.427, 9.156, 2.374], [5.258, 1.537, 9.185], [1.14, 9.504, 6.882], [6.376, 9.548, 10.065], [2.798, 0.853, 10.676], [1.82, 3.631, 11.173], [3.876, 9.73, 5.181], [9.506, 1.305, 2.587], [10.575, 8.805, 9.074], [8.501, 7.645, 3.307], [4.021, 1.487, 3.255], [5.671, 6.755, 4.311], [5.676, 0.798, 5.28], [11.206, 8.758, 0.284], [8.282, 10.21, 7.728], [3.906, 4.295, 1.604], [4.185, 4.547, 8.744], [4.938, 11.092, 0.71], [6.922, 0.949, 2.725], [2.036, 0.251, 5.433], [2.2, 7.249, 4.79], [5.574, 6.627, 9.761], [2.943, 11.401, 8.045], [10.56, 0.268, 6.654], [4.056, 7.048, 1.521], [9.965, 2.729, 0.056], [0.023, 2.185, 4.296], [2.236, 9.79, 2.888], [0.759, 4.492, 8.954], [1.931, 6.333, 10.46], [8.006, 5.172, 0.348], [8.742, 8.213, 10.994], [1.159, 1.235, 1.64], [2.252, 9.308, 10.356], [9.275, 5.113, 5.872], [0.56, 4.347, 6.278], [7.185, 9.505, 4.919], [7.752, 1.459, 7.235], [7.255, 3.208, 5.131], [7.203, 3.329, 9.293], [4.508, 3.813, 4.836], [5.889, 5.906, 7.273], [1.242, 2.261, 7.457], [3.712, 7.217, 7.926], [5.468, 10.404, 7.245], [0.419, 6.754, 2.288], [11.142, 5.249, 11.302], [9.679, 4.708, 2.861], [9.65, 10.66, 10.817], [8.658, 10.26, 2.812], [3.915, 2.1, 6.818], [8.538, 0.395, 4.863], [0.223, 0.413, 9.156], [10.857, 7.063, 6.664], [7.484, 1.149, 10.732], [11.368, 9.429, 4.446], [1.616, 4.41, 3.561], [9.133, 6.092, 8.478], [8.255, 7.502, 6.532], [5.698, 2.934, 0.003], [6.447, 3.96, 2.691]], "Si": [[0.291, 3.59, 7.661], [6.375, 2.202, 10.146], [9.384, 6.364, 6.907], [7.653, 9.02, 3.418], [10.079, 9.091, 10.593], [4.749, 6.051, 8.465], [1.122, 4.942, 10.544], [8.361, 0.392, 3.262]]}}, "run_times": ["melt and quench on the learned potential PET-MAD-S 1.6 (with VASP's single points, to correct its pressure), 6 runs (96 to 99 atoms): 7,627 to 10,432 s each on 4 vCPUs (AMD EPYC).", "r²SCAN+rVV10 relaxation in VASP, 6 runs (96 to 99 atoms): 382 to 938 s each on 16 vCPUs (AMD EPYC, Intel Xeon).", "r²SCAN response to a field in VASP, 4 runs (96 to 99 atoms): 1,567 to 4,006 s each on 16 vCPUs (AMD EPYC, Intel Xeon).", "r²SCAN+rVV10 force constants in VASP, 4 runs (96 to 99 atoms): 718 to 2,783 s each on 16 vCPUs (AMD EPYC, Intel Xeon).", "r²SCAN+rVV10 elastic constants in VASP, 6 runs (96 to 99 atoms): 2,077 to 3,615 s each on 16 vCPUs (AMD EPYC, Intel Xeon).", "HSE06 levels in VASP, 4 runs (96 to 99 atoms): 435 to 586 s each on 16 vCPUs (AMD EPYC, Intel Xeon).", "r²SCAN optical spectrum in VASP, 4 runs (96 to 99 atoms): 935 to 1,255 s each on 16 vCPUs (AMD EPYC, Intel Xeon).", "r²SCAN response to a field in VASP (again, by damped steps, as the Born charges had missed their sum rule) (96 atoms): 4,084 s on 16 vCPUs (AMD EPYC)."]}